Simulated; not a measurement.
{"formula": "Zr3Ir2Au3", "space_group": "P-62m", "property": "relaxed structure and formation energy", "method": {"name": "r²SCAN", "program": "dft", "known_error": "On alloys and other crystals with few anions or none in our tests, it missed measured formation enthalpies by 0.05 eV per atom and volumes by 1.5% on average. Its competing phases and elements may have used any of our builds. Put on one zero, their energies agreed within 0.13 meV per atom in nine of ten, but about one magnetic run in fifty ended in another state."}, "notes": ["A learned potential took the relaxation's first steps, and DFT finished it. No distortion of lower symmetry was looked for, except any that an order of spins or orbitals brings, so the crystal may be unstable against one.", "The values with spin–orbit coupling rest on a further run, with no atom moved. All the others leave it out.", "The hull is built from a list of measured and predicted phases of these elements, in the same method. Most of those were relaxed by a learned potential and then loosely by DFT, which in a few left the potential's cell as it was.", "In our tests the cohesive energies of 22 transition metals missed by 0.4 eV per atom on average, and a compound carries its elements' errors in proportion.", "The states at the Fermi level are averaged over about 0.1 eV.", "The formation energy is relative to ω-Zr (lower in r²SCAN than its usual form), fcc Ir and fcc Au.", "Our list of phases has no other structure of this formula, so none was compared."], "values": {"formation_energy_eV_per_atom": -0.757, "energy_above_hull_meV_per_atom": 6, "cohesive_energy_eV_per_atom": 5.96, "band_gap_eV": 0.0, "states_at_fermi_level_per_eV_per_atom": 0.51, "unenhanced_sommerfeld_coefficient_mJ_per_K2_per_mol_of_atoms": 1.2, "density_g_per_cm3": 13.92, "volume_Å3_per_atom": 18.63, "magnetic_order": "none", "formation_energy_with_spin_orbit_eV_per_atom": -0.765, "band_gap_with_spin_orbit_eV": 0.0, "states_at_fermi_level_with_spin_orbit_per_eV_per_atom": 0.5, "dimensions_of_bonding": 3, "is_polar": false, "nearest_neighbours_Å": {"Zr–Ir": 2.74, "Au–Au": 2.88}, "neighbours": {"Zr": "4 Ir at 2.74 Å, 6 Au (4 at 3.05 and 2 at 3.10 Å) and 2 Zr at 3.22 Å", "Ir": "6 Zr at 2.74 Å, 3 Au at 2.90 Å and 2 Ir at 3.22 Å", "Au": "4 Au (2 at 2.88 and 2 at 3.22 Å), 2 Ir at 2.90 Å and 6 Zr (4 at 3.05 and 2 at 3.10 Å)"}, "lowest_mixture_of_other_formulas": [{"formula": "ZrAu2", "space_group": "I4/mmm", "share_of_atoms": 0.562, "formation_energy_eV_per_atom": -0.637, "structure_is_from": "the Materials Project"}, {"formula": "ZrIr", "space_group": "Cmcm", "share_of_atoms": 0.25, "formation_energy_eV_per_atom": -0.972, "structure_is_from": "the Materials Project"}, {"formula": "ZrIr2", "space_group": "I4_1/amd", "share_of_atoms": 0.188, "formation_energy_eV_per_atom": -0.863, "structure_is_from": "Alexandria"}], "energy_above_that_mixture_meV_per_atom": 6}, "structure": {"cell": {"a": 7.305, "c": 3.225}, "sites": [["Zr", "3f", 0.4088, 0, 0], ["Ir", "2d", "1/3", "2/3", 0.5], ["Au", "3g", 0.7721, 0, 0.5]], "relaxed_in": "r²SCAN", "before_relaxation": {"source": "a guess, made by putting other elements into a known structure and scaling its cell", "space_group": "P-62m", "cell": {"a": 7.295, "c": 3.331}, "sites": [["Zr", "3f", 0.4213, 0, 0], ["Ir", "2d", "1/3", "2/3", 0.5], ["Au", "3g", 0.7655, 0, 0.5]]}}, "notes_on_the_results": {"notes": ["No lower state came from starting with parallel spins."]}, "run_times": {"relaxation_and_ground_state": ["The learned potential PET-MAD, first guess at the structure, which DFT may not use (8 atoms): 11 s on 4 vCPUs (AMD EPYC).", "r²SCAN single point, 5 runs (8 atoms): from 10 s (275 k-points, light settings) to 18 s (735 k-points) on 4 vCPUs (AMD EPYC), summing to 76 s.", "r²SCAN relaxation (8 atoms, 275 k-points, 6 steps): 17 s on 4 vCPUs (AMD EPYC).", "r²SCAN single point with band energies (8 atoms, 432 k-points, bands at 144 k-points): 30 s on 4 vCPUs (AMD EPYC).", "r²SCAN single point with density of states (8 atoms, 144 k-points, 1,152-point k-mesh for the density of states): 13 s on 4 vCPUs (AMD EPYC).", "r²SCAN+SOC single point with density of states (8 atoms, 144 k-points, 1,152-point k-mesh for the density of states): 21 s on 16 vCPUs (AMD EPYC).", "Together these used 15 vCPU-minutes."]}}